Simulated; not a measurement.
{"formula": "CaCo(SeO4)2", "space_group": "R-3", "property": "band gap and magnetic moments under pressure", "method": {"name": "r²SCAN+U (U = 2.3 eV on Co), from cells of slightly less and more volume with the shape and atoms relaxed, at 0 K", "program": "dft", "known_error": "In our tests of r²SCAN on nine mostly stiff crystals without moments, the gap's dE/d ln V was on average 1.0 eV from the measured one and its dE/dP 7 meV per GPa, though a soft crystal's error per GPa can be many times that, and those tests say nothing of a magnet's slopes."}, "notes": ["The remaining notes are on the crystal's structure and ground state.", "In our tests on oxides, the gap in r²SCAN with a U missed measured ones by 0.5 eV on average, and was about as often too wide as too narrow.", "r²SCAN+U can choose the wrong magnetic order, or give one to a crystal that really has none."], "caution": "Some of these results are doubtful; see the notes after them.", "structure": {"cell": {"a": 4.906, "c": 21.037}, "sites": [["Ca", "3a", 0, 0, 0], ["Co", "3b", 0, 0, 0.5], ["Se", "6c", 0, 0, 0.2476], ["O", "6c", 0, 0, 0.3258], ["O", "18f", 0.009, 0.3277, 0.7742]], "relaxed_in": "r²SCAN+U (U = 2.3 eV on Co)", "starting_structure": "a calculated one from the Alexandria database"}, "values": {"gap_slope_with_pressure_meV_per_GPa": 6.8, "gap_slope_with_log_volume_eV": -0.44, "least_direct_gap_slope_with_log_volume_eV": 0.1, "log_moment_slope_with_log_volume": -0.01, "hydrostatic_bulk_modulus_GPa": 65.0}, "ground_state": {"method": "r²SCAN+U", "program": "dft", "energy_above_hull_meV_per_atom": 94, "band_gap_eV": 3.28, "magnetic_order": "ferromagnetic", "kind_of_order_is_decided_in_this_method": false}, "notes_on_the_results": {"notes": ["With 2% less and more volume (steps of 0.02 in ln V), and the shape and atoms relaxed, in the same magnetic order, the pressure changes by +1.38 and −1.22 GPa, which is a bulk modulus of 65.0 GPa. Each 1% of volume changes a by 0.24% and c by 0.53%.", "The r²SCAN+U gap changes by +9 meV when squeezed and by −9 meV when stretched, so dE/d ln V is −0.44 eV and dE/dP is 6.8 meV per GPa.", "The least direct gap changes by −3 meV when squeezed and by +1 meV when stretched, so its dE/d ln V is 0.10 eV and its dE/dP is −1.5 meV per GPa. The two sides differ, so that slope is rough.", "The integral of the spin density's size, which is 0.25 μB per atom, changes by +0.01% when squeezed and by −0.01% when stretched, so d ln m/d ln V is −0.01. The net moment doesn't change.", "A slope of under 1 eV in the volume is within the method's error, so even its sign is unsure.", "The remaining notes are on the crystal's structure and ground state.", "The magnetic order is undecided, since the lowest states are too close to rank with confidence."]}, "run_times": {"this_property": ["r²SCAN+U relaxation in a fixed cell, 5 runs (12 atoms, 256 k-points, spin-polarised): from 12 s (2 steps) to 23 s (4 steps) on 16 vCPUs, summing to 93 s.", "r²SCAN+U single point with band energies, 3 runs (12 atoms, 256 k-points, bands at 50 k-points, spin-polarised): 10 to 23 s each on 16 vCPUs (Intel Xeon), summing to 54 s.", "Together these used 39 vCPU-minutes."]}}